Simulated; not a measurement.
{"molecule": "CI", "what": "The cross section and rate for the ionisation of iodomethylidyne radical by electrons, with its polarisability, in the gas", "formula": "CI", "about": "Each species is calculated as one molecule in vacuum, in its lowest form found. Molecules are chosen to fill series, and some have never been made.", "series": ["The ions of MI, in the gas", "The ions of CX, in the gas", "The ions of CHₙI, in the gas", "The ions of CFₙI, in the gas", "The ions of CClₙI, in the gas", "The ions of CBrₙI, in the gas", "The ions of CIₙ, in the gas"], "method": {"structure": "The lowest form found of the neutral, a doublet, from starts that the learned potential OrbMol-v2 proposed. It was relaxed in ωB97X-D3(BJ), in PySCF.", "cross_section": "The binary-encounter-Bethe (BEB) model of Kim and Rudd (Phys. Rev. A 50, 3954), a formula with no fitted constant, on the binding and kinetic energies of Hartree–Fock orbitals from PySCF 2.15.1. Those are in def2-TZVP. The level with the largest share (74%) of the orbital that ωB97X-D3(BJ)'s ion lacks is moved to ωB97M-V's vertical ionisation energy, as is any that lies above that, and the others keep Hartree–Fock's energies, which are often too deep. The rates depend strongly on those levels, so they're rougher than the peak. It's the total over all the ions that a collision gives, but leaves out excitation followed by autoionisation. Orbitals of like energies are listed together. Atoms beyond Ne have that basis uncontracted, and SBKJC core potentials, after Huo and Kim (Chem. Phys. Lett. 319, 576). Ionisation from those cores is left out.", "on_G₀W₀'s_levels": "The same sum, on ωB97X-D3(BJ)'s orbitals in that basis, with their binding energies from PySCF's G₀W₀ (density-fitted, by analytic continuation), and with no level moved. Each estimates a band of the photoelectron spectrum, without spin–orbit coupling, though beyond about 20 eV a real band often breaks up into satellites. Levels that DFT puts deeper than 40 eV only keep DFT's energies, and are marked so. A level's make-up is Löwdin's, in the free atoms' orbitals. Each spin has levels of its own, which only roughly stand for the ion's multiplets.", "dipole_and_polarisability": "ωB97M-V without its VV10 term, in PySCF, with all electrons in x2c-TZVPPall and diffuse functions. The polarisability is the electronic part alone, from the dipole in small static fields."}, "checks_against_measurements": ["On 13 measured peak cross sections of main-group molecules (etchants, CO2 and halides of Si, Ga, Ge and Sn), BEB on Hartree–Fock's levels is off by a mean of 1.54 Å² (20.6%), and it misses the limits that were set beforehand (20% in values, 50% in their differences, and 85% of those with the right sign). Its mean signed error is -9.8%, and its largest is 3.71 Å². Its differences between related molecules are 38% off, and 10 of the 11 that are clearly not zero have the right sign. On those 13, BEB on G₀W₀'s levels is off by 22.7%, and misses the limits too. On 7 more (alcohols, oxides of nitrogen and C2H2), which are too few to judge, the two are off by 12.5% and 20.6%, or 16.1% and 19.5% with a rough value for SiMe4.", "The rates, and the cross sections away from the peak, aren't checked.", "On 240 measured photoelectron bands up to 20 eV, of 50 small closed-shell molecules with no metal (matched in order), G₀W₀ is off by a mean of 0.24 eV (1.6%) and at most 1.0 eV, which passes the limit of 3% that was set beforehand. On 58 measured first bands of closed shells, many with heavy atoms, G₀W₀ is off by a mean of 0.15 eV (1.3%) and at most 0.5 eV, which passes the limit of 3% that was set beforehand. Radicals' aren't checked.", "On 16 measured polarisabilities (of hydrides, halides, three metallocenes and OsO4), ωB97M-V is off by a mean of 0.31 Å³ (3.6%), which passes the limit of 6% that was set beforehand, as do its trends. It had no case like this one, so this counts as unchecked."], "vertical_ionisation_energy_eV": {"ωB97M-V": 8.71, "PBE0-D3(BJ)": 8.84, "r²SCAN-D4": 8.79, "B2GP-PLYP-D3(BJ)": 8.56, "CCSD(T)": 8.43}, "Hartree–Fock_orbitals_[binding_eV,kinetic_eV,electrons]": [[9.7, 22.6, 1, "moved to the ionisation energy"], [11.0, 13.1, 1], [11.4, 13.4, 2], [11.4, 26.9, 1], [12.1, 26.6, 1], [13.7, 26.0, 1], [18.5, 30.7, 1], [20.7, 30.4, 1], [26.4, 15.2, 1], [27.3, 20.7, 1], [309.0, 436.7, 2]], "BEB_cross_section_Å²": {"10 eV": 0.147, "12 eV": 0.571, "15 eV": 1.85, "20 eV": 3.59, "30 eV": 5.62, "50 eV": 6.89, "70 eV": 6.89, "100 eV": 6.4, "200 eV": 4.75, "500 eV": 2.64, "1000 eV": 1.57}, "its_peak": {"eV": 59, "Å²": 6.96}, "BEB_rate_coefficient_for_Maxwellian_electrons_m³_per_s": {"kT = 2 eV": {"value": 3.2e-16, "with_the_methods'_highest_and_lowest_ionisation_energies": [3.1e-16, 3.6e-16]}, "kT = 3 eV": {"value": 2.3e-15, "with_the_methods'_highest_and_lowest_ionisation_energies": [2.3e-15, 2.5e-15]}, "kT = 5 eV": {"value": 1.3e-14, "with_the_methods'_highest_and_lowest_ionisation_energies": [1.3e-14, 1.4e-14]}, "kT = 10 eV": {"value": 5.9e-14, "with_the_methods'_highest_and_lowest_ionisation_energies": [5.9e-14, 6.1e-14]}}, "on_G₀W₀'s_levels": {"G₀W₀_levels_[binding_eV,kinetic_eV,electrons,make-up]": [[8.9, 28.7, 1, "57% C 2p, 41% I 5p"], [11.0, 28.4, 1, "43% C 2p, 30% I 5p"], [11.1, 13.7, 1, "89% I 5p"], [11.5, 14.3, 2, "84% I 5p"], [11.6, 28.2, 1, "45% C 2p, 32% I 5p"], [12.1, 19.2, 1, "59% I 5p, 40% C 2p"], [17.3, 31.8, 1, "51% C 2s, 28% I 5p"], [18.3, 32.8, 1, "51% C 2s, 26% I 5s"], [23.3, 15.3, 1, "70% I 5s"], [23.7, 17.5, 1, "64% I 5s, 23% C 2s"], [282.8, 435.9, 2, "100% C 1s", "DFT's"]], "BEB_cross_section_Å²": {"10 eV": 0.108, "12 eV": 0.509, "15 eV": 1.86, "20 eV": 3.67, "30 eV": 5.85, "50 eV": 7.19, "70 eV": 7.2, "100 eV": 6.69, "200 eV": 4.96, "500 eV": 2.76, "1000 eV": 1.64}, "its_peak": {"eV": 60, "Å²": 7.27}, "BEB_rate_coefficient_for_Maxwellian_electrons_m³_per_s": {"kT = 2 eV": 3e-16, "kT = 3 eV": 2.3e-15, "kT = 5 eV": 1.3e-14, "kT = 10 eV": 6.1e-14}, "agreement": "Its first level, at 8.86 eV, is 2% above ωB97M-V's vertical ionisation energy without its spin–orbit shift. Its peak is 4% above that on Hartree–Fock's levels, and its rate at kT = 3 eV is 2% below theirs."}, "in_ωB97M-V": {"dipole_moment_D": 1.76, "mean_polarisability_Å³": 6.96}, "atoms_in_ωB97X-D3(BJ)_Å": "C 0.000 0.000 0.000; I 1.584 -0.163 -1.231", "run_times": ["ωB97X-D3(BJ) relaxations of a neutral species, with its vibrations, and its single points in four functionals and with spin–orbit coupling, and its ions at that structure, its Hartree–Fock orbitals and its dipole in small fields, in PySCF (2 atoms): 83 s on 4 vCPUs (AMD EPYC).", "ωB97X-D3(BJ) single points of a neutral and its cation, with the neutral's Hartree–Fock orbitals and G0W0 levels, in PySCF (2 atoms): 17 s on 4 vCPUs (AMD EPYC)."]}